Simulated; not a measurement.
{"formula": "Ag5Zn4Al", "space_group": "P4/mmm", "property": "electric field gradients and quadrupole couplings", "method": {"name": "r²SCAN", "program": "dft", "known_error": "In our tests on 74 crystals, 83 quadrupole couplings of various elements lay typically 10% from the measured ones, and within 25% four times in five, though small ones can be far off."}, "notes": ["The gradients are for atoms at rest. Vzz is the tensor's principal value of largest size. A coupling is the size of eQVzz/h, for the isotope's tabulated quadrupole moment Q (Stone, IAEA, INDC(NDS)-0833, 2021). A site's number counts its element's sites in the structure's order."], "caution": "Some of these results are doubtful; see the notes after them.", "structure": {"cell": {"a": 3.176, "c": 15.458}, "sites": [["Ag", "1a", 0, 0, 0], ["Ag", "2g", 0, 0, 0.1986], ["Ag", "2g", 0, 0, 0.3981], ["Zn", "2h", 0.5, 0.5, 0.0989], ["Zn", "2h", 0.5, 0.5, 0.2963], ["Al", "1d", 0.5, 0.5, 0.5]], "relaxed_in": "r²SCAN", "starting_structure": "a calculated one, made by putting other elements into a structure from the Materials Project or the Crystallography Open Database and relaxing it with the learned potential PET-OMat"}, "values": {"sites": {"Ag1": {"Vzz_1e21_V_per_m2": -0.88, "asymmetry": 0.0}, "Ag2": {"Vzz_1e21_V_per_m2": -0.85, "asymmetry": 0.0}, "Ag3": {"Vzz_1e21_V_per_m2": -0.62, "asymmetry": 0.0}, "Zn1": {"Vzz_1e21_V_per_m2": null}, "Zn2": {"Vzz_1e21_V_per_m2": 0.22, "asymmetry": 0.0, "isotope": "67Zn", "quadrupole_coupling_size_MHz": 0.635, "highest_NQR_line_MHz": 0.191}, "Al": {"Vzz_1e21_V_per_m2": -0.45, "asymmetry": 0.0, "Vzz_axis": "along c", "isotope": "27Al", "quadrupole_coupling_size_MHz": 1.6, "highest_NQR_line_MHz": 0.481}}}, "ground_state": {"method": "r²SCAN", "program": "dft", "energy_above_hull_meV_per_atom": 26, "magnetic_order": "none"}, "notes_on_the_results": {"notes": ["In 10²¹ V/m², Vzz comes out as −0.12 (asymmetry 0.00) at Zn1. That isn't given as a value, since it changes much with the k-points.", "By Löwdin's projections, Al's p orbital along the axis of Vzz holds 1.07 electrons, and the two across it 0.86 each on average. These counts move charge from anions to cations, so they compare only between sites with like neighbours, and to about 0.03 electron. In our tests such counts followed large changes of a gradient, but not always those of about 10%.", "At Ag1, Ag2, Ag3 and Zn2, a coarser mesh of k-points may change the gradient by up to a quarter, or by 0.04 × 10²¹ V/m² where it is small."]}, "run_times": {"this_property": ["r²SCAN single point with electric field gradients (10 atoms, 2,592 k-points): 18 s on 16 vCPUs (AMD EPYC).", "r²SCAN single point with electric field gradients (10 atoms, 1,176 k-points): 30 s on 4 vCPUs (AMD EPYC).", "r²SCAN single point (10 atoms, 512 k-points): 21 s on 4 vCPUs (AMD EPYC).", "Together these used 8.2 vCPU-minutes."]}}